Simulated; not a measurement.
{"series": "A molecule breaks one of a surface atom's bonds (the etchant: HF; the surface: β-Si₃N₄(0001) with 6.0 NH₂ and 6.0 NH per nm²; the site: 1; the bond: to *N (a back bond); the atom's end groups: F₃; the atom's bonds to the solid: 1; the earlier steps: 2 × HF; the reacting element: Zr)", "what_changes": "the proton's relay", "about": "These values are gathered from the members' own records, and the series may have further members that aren't given here. A pair of members is compared in the methods that have both. The methods disagree on it if two put it in opposite orders, each by more than any stated margin, and it's otherwise too close to tell if one is within that margin. Signs are counted likewise. A percentage is null where the mean size is within the margin. Agreement between methods doesn't show that they're right.", "quantities": [{"quantity": "the barrier from the lowest earlier minimum on the surface to the saddle, in eV", "methods_and_checks": ["Plane-wave PAW DFT on slabs in VASP 6.6.1, with no zero-point terms. A learned potential proposed the structures, r²SCAN+rVV10 converged them, and any other method is a single point on those. Where 17 saddles from the same search were set against experiments, mostly for small molecules on silicon and metals, r²SCAN+rVV10's energy from the gas was off by 0.38 eV on average (70% of their mean size), and too low in 16. Against seven measured activation energies of eliminations from silanes, halodisilanes and germanes in the gas, r²SCAN+rVV10 with zero-point terms was off by 0.18 eV on average (8%), and missed our mark on the changes between like reactions (0.28 eV off, or about 100% of their mean size). On those molecules ωB97M-V (7%) and CCSD(T) (5%) met our marks. The highest step of one atom's removal didn't predict the measured activation energies of eight whole etches of Si and SiO₂, and missed our mark. Three of those, all by halogens or their atoms, had a stage for which no path to a stable product was found, and the other five were off by 0.8 eV on average (about 80%). These checks, and any counts of repeated searches, are from calculations in our DFT code, another code. The quickest 26 of 28 steps that were searched afresh in both codes had the same sort of outcome, though in one a search found only a part of the path. Their r²SCAN+rVV10 barriers and other energies differed by a mean 0.018 eV (under 2%), and by at most 0.05 eV but for two reaction energies (0.13 and 0.28 eV), whose searches probably found different products. The other 2 weren't compared. RPBE has no dispersion term, so can put a state that dispersion binds, as it does a large adsorbed molecule, far too high. The methods' agreement is therefore also counted without it. A value “on a cluster” is a hybrid's on the slab, corrected to the named method on a cluster that is cut from it, and so isn't independent of that hybrid's."], "members": [{"member": "H₂O", "note": "Its own record lists a doubt.", "r²SCAN+rVV10": 1.05, "HSE06-D3(BJ)": 1.1, "rev-vdW-DF2": 1.02, "RPBE": 1.12, "ωB97M-V on a cluster": 1.15}, {"member": "none", "note": "Its own record lists a doubt.", "r²SCAN+rVV10": 1.04, "HSE06-D3(BJ)": 1.22, "rev-vdW-DF2": 1.11, "RPBE": 1.12, "ωB97M-V on a cluster": 1.22}], "agreement": {"margin": 0.03, "all methods but RPBE and ωB97M-V on a cluster": {"on_each_member's_sign": {"agree": 2, "disagree": 0}, "on_each_pair's_order": {"agree": 0, "disagree": 0, "too_close_to_tell": 1}}, "all methods": {"on_each_member's_sign": {"agree": 2, "disagree": 0}, "on_each_pair's_order": {"agree": 0, "disagree": 0, "too_close_to_tell": 1}}, "HSE06-D3(BJ) against r²SCAN+rVV10": {"on_each_member's_sign": {"agree": 2, "disagree": 0}, "on_each_pair's_order": {"agree": 0, "disagree": 0, "too_close_to_tell": 1}, "mean_difference": 0.115, "mean_absolute_difference_as_percent_of_the_mean_size": 11.0, "mean_absolute_difference_in_changes_between_members_as_percent_of_their_mean_size": null}, "rev-vdW-DF2 against r²SCAN+rVV10": {"on_each_member's_sign": {"agree": 2, "disagree": 0}, "on_each_pair's_order": {"agree": 0, "disagree": 0, "too_close_to_tell": 1}, "mean_difference": 0.02, "mean_absolute_difference_as_percent_of_the_mean_size": 4.8, "mean_absolute_difference_in_changes_between_members_as_percent_of_their_mean_size": null}, "RPBE against r²SCAN+rVV10": {"on_each_member's_sign": {"agree": 2, "disagree": 0}, "on_each_pair's_order": {"agree": 0, "disagree": 0, "too_close_to_tell": 1}, "mean_difference": 0.075, "mean_absolute_difference_as_percent_of_the_mean_size": 7.2, "mean_absolute_difference_in_changes_between_members_as_percent_of_their_mean_size": null}, "ωB97M-V on a cluster against r²SCAN+rVV10": {"on_each_member's_sign": {"agree": 2, "disagree": 0}, "on_each_pair's_order": {"agree": 0, "disagree": 0, "too_close_to_tell": 1}, "mean_difference": 0.14, "mean_absolute_difference_as_percent_of_the_mean_size": 13.4, "mean_absolute_difference_in_changes_between_members_as_percent_of_their_mean_size": null}}}, {"quantity": "the largest rise on the whole way from the reactants to the products, any desorption included, in eV", "methods_and_checks": ["Plane-wave PAW DFT on slabs in VASP 6.6.1, with no zero-point terms. A learned potential proposed the structures, r²SCAN+rVV10 converged them, and any other method is a single point on those. Where 17 saddles from the same search were set against experiments, mostly for small molecules on silicon and metals, r²SCAN+rVV10's energy from the gas was off by 0.38 eV on average (70% of their mean size), and too low in 16. Against seven measured activation energies of eliminations from silanes, halodisilanes and germanes in the gas, r²SCAN+rVV10 with zero-point terms was off by 0.18 eV on average (8%), and missed our mark on the changes between like reactions (0.28 eV off, or about 100% of their mean size). On those molecules ωB97M-V (7%) and CCSD(T) (5%) met our marks. The highest step of one atom's removal didn't predict the measured activation energies of eight whole etches of Si and SiO₂, and missed our mark. Three of those, all by halogens or their atoms, had a stage for which no path to a stable product was found, and the other five were off by 0.8 eV on average (about 80%). These checks, and any counts of repeated searches, are from calculations in our DFT code, another code. The quickest 26 of 28 steps that were searched afresh in both codes had the same sort of outcome, though in one a search found only a part of the path. Their r²SCAN+rVV10 barriers and other energies differed by a mean 0.018 eV (under 2%), and by at most 0.05 eV but for two reaction energies (0.13 and 0.28 eV), whose searches probably found different products. The other 2 weren't compared. RPBE has no dispersion term, so can put a state that dispersion binds, as it does a large adsorbed molecule, far too high. The methods' agreement is therefore also counted without it. A value “on a cluster” is a hybrid's on the slab, corrected to the named method on a cluster that is cut from it, and so isn't independent of that hybrid's."], "members": [{"member": "H₂O", "note": "Its own record lists a doubt. It includes the relay's own desorption.", "r²SCAN+rVV10": 2.66, "HSE06-D3(BJ)": 2.47, "rev-vdW-DF2": 2.16, "RPBE": 1.12, "ωB97M-V on a cluster": 2.63}, {"member": "none", "note": "Its own record lists a doubt.", "r²SCAN+rVV10": 2.01, "HSE06-D3(BJ)": 1.92, "rev-vdW-DF2": 1.62, "RPBE": 1.12, "ωB97M-V on a cluster": 2.05}], "agreement": {"margin": 0.03, "all methods but RPBE and ωB97M-V on a cluster": {"on_each_member's_sign": {"agree": 2, "disagree": 0}, "on_each_pair's_order": {"agree": 1, "disagree": 0}}, "all methods": {"on_each_member's_sign": {"agree": 2, "disagree": 0}, "on_each_pair's_order": {"agree": 0, "disagree": 0, "too_close_to_tell": 1}}, "HSE06-D3(BJ) against r²SCAN+rVV10": {"on_each_member's_sign": {"agree": 2, "disagree": 0}, "on_each_pair's_order": {"agree": 1, "disagree": 0}, "mean_difference": -0.14, "mean_absolute_difference_as_percent_of_the_mean_size": 6.0, "mean_absolute_difference_in_changes_between_members_as_percent_of_their_mean_size": 15.4}, "rev-vdW-DF2 against r²SCAN+rVV10": {"on_each_member's_sign": {"agree": 2, "disagree": 0}, "on_each_pair's_order": {"agree": 1, "disagree": 0}, "mean_difference": -0.445, "mean_absolute_difference_as_percent_of_the_mean_size": 19.1, "mean_absolute_difference_in_changes_between_members_as_percent_of_their_mean_size": 16.9}, "RPBE against r²SCAN+rVV10": {"on_each_member's_sign": {"agree": 2, "disagree": 0}, "on_each_pair's_order": {"agree": 0, "disagree": 0, "too_close_to_tell": 1}, "mean_difference": -1.21, "mean_absolute_difference_as_percent_of_the_mean_size": 52.0, "mean_absolute_difference_in_changes_between_members_as_percent_of_their_mean_size": 100.0}, "ωB97M-V on a cluster against r²SCAN+rVV10": {"on_each_member's_sign": {"agree": 2, "disagree": 0}, "on_each_pair's_order": {"agree": 1, "disagree": 0}, "mean_difference": 0.005, "mean_absolute_difference_as_percent_of_the_mean_size": 1.5, "mean_absolute_difference_in_changes_between_members_as_percent_of_their_mean_size": 10.8}}}, {"quantity": "the saddle's energy from the gas, in eV", "methods_and_checks": ["Plane-wave PAW DFT on slabs in VASP 6.6.1, with no zero-point terms. A learned potential proposed the structures, r²SCAN+rVV10 converged them, and any other method is a single point on those. Where 17 saddles from the same search were set against experiments, mostly for small molecules on silicon and metals, r²SCAN+rVV10's energy from the gas was off by 0.38 eV on average (70% of their mean size), and too low in 16. Against seven measured activation energies of eliminations from silanes, halodisilanes and germanes in the gas, r²SCAN+rVV10 with zero-point terms was off by 0.18 eV on average (8%), and missed our mark on the changes between like reactions (0.28 eV off, or about 100% of their mean size). On those molecules ωB97M-V (7%) and CCSD(T) (5%) met our marks. The highest step of one atom's removal didn't predict the measured activation energies of eight whole etches of Si and SiO₂, and missed our mark. Three of those, all by halogens or their atoms, had a stage for which no path to a stable product was found, and the other five were off by 0.8 eV on average (about 80%). These checks, and any counts of repeated searches, are from calculations in our DFT code, another code. The quickest 26 of 28 steps that were searched afresh in both codes had the same sort of outcome, though in one a search found only a part of the path. Their r²SCAN+rVV10 barriers and other energies differed by a mean 0.018 eV (under 2%), and by at most 0.05 eV but for two reaction energies (0.13 and 0.28 eV), whose searches probably found different products. The other 2 weren't compared. RPBE has no dispersion term, so can put a state that dispersion binds, as it does a large adsorbed molecule, far too high. The methods' agreement is therefore also counted without it. A value “on a cluster” is a hybrid's on the slab, corrected to the named method on a cluster that is cut from it, and so isn't independent of that hybrid's."], "members": [{"member": "H₂O", "note": "Its own record lists a doubt.", "r²SCAN+rVV10": -0.58, "HSE06-D3(BJ)": -0.37, "rev-vdW-DF2": -0.45, "RPBE": 0.45, "ωB97M-V on a cluster": -0.31}, {"member": "none", "note": "Its own record lists a doubt.", "r²SCAN+rVV10": 0.16, "HSE06-D3(BJ)": 0.38, "rev-vdW-DF2": 0.27, "RPBE": 0.56, "ωB97M-V on a cluster": 0.38}], "agreement": {"margin": 0.03, "all methods but RPBE and ωB97M-V on a cluster": {"on_each_member's_sign": {"agree": 2, "disagree": 0}, "on_each_pair's_order": {"agree": 1, "disagree": 0}}, "all methods": {"on_each_member's_sign": {"agree": 1, "disagree": 1}, "on_each_pair's_order": {"agree": 1, "disagree": 0}}, "HSE06-D3(BJ) against r²SCAN+rVV10": {"on_each_member's_sign": {"agree": 2, "disagree": 0}, "on_each_pair's_order": {"agree": 1, "disagree": 0}, "mean_difference": 0.215, "mean_absolute_difference_as_percent_of_the_mean_size": 58.1, "mean_absolute_difference_in_changes_between_members_as_percent_of_their_mean_size": 1.4}, "rev-vdW-DF2 against r²SCAN+rVV10": {"on_each_member's_sign": {"agree": 2, "disagree": 0}, "on_each_pair's_order": {"agree": 1, "disagree": 0}, "mean_difference": 0.12, "mean_absolute_difference_as_percent_of_the_mean_size": 32.4, "mean_absolute_difference_in_changes_between_members_as_percent_of_their_mean_size": 2.7}, "RPBE against r²SCAN+rVV10": {"on_each_member's_sign": {"agree": 1, "disagree": 1}, "on_each_pair's_order": {"agree": 1, "disagree": 0}, "mean_difference": 0.715, "mean_absolute_difference_as_percent_of_the_mean_size": 193.2, "mean_absolute_difference_in_changes_between_members_as_percent_of_their_mean_size": 85.1}, "ωB97M-V on a cluster against r²SCAN+rVV10": {"on_each_member's_sign": {"agree": 2, "disagree": 0}, "on_each_pair's_order": {"agree": 1, "disagree": 0}, "mean_difference": 0.245, "mean_absolute_difference_as_percent_of_the_mean_size": 66.2, "mean_absolute_difference_in_changes_between_members_as_percent_of_their_mean_size": 6.8}}}, {"quantity": "the adsorption energy, in eV", "methods_and_checks": ["Plane-wave PAW DFT on slabs in VASP 6.6.1, with no zero-point terms. A learned potential proposed the structures, r²SCAN+rVV10 converged them, and any other method is a single point on those. Where 17 saddles from the same search were set against experiments, mostly for small molecules on silicon and metals, r²SCAN+rVV10's energy from the gas was off by 0.38 eV on average (70% of their mean size), and too low in 16. Against seven measured activation energies of eliminations from silanes, halodisilanes and germanes in the gas, r²SCAN+rVV10 with zero-point terms was off by 0.18 eV on average (8%), and missed our mark on the changes between like reactions (0.28 eV off, or about 100% of their mean size). On those molecules ωB97M-V (7%) and CCSD(T) (5%) met our marks. The highest step of one atom's removal didn't predict the measured activation energies of eight whole etches of Si and SiO₂, and missed our mark. Three of those, all by halogens or their atoms, had a stage for which no path to a stable product was found, and the other five were off by 0.8 eV on average (about 80%). These checks, and any counts of repeated searches, are from calculations in our DFT code, another code. The quickest 26 of 28 steps that were searched afresh in both codes had the same sort of outcome, though in one a search found only a part of the path. Their r²SCAN+rVV10 barriers and other energies differed by a mean 0.018 eV (under 2%), and by at most 0.05 eV but for two reaction energies (0.13 and 0.28 eV), whose searches probably found different products. The other 2 weren't compared. RPBE has no dispersion term, so can put a state that dispersion binds, as it does a large adsorbed molecule, far too high. The methods' agreement is therefore also counted without it. A value “on a cluster” is a hybrid's on the slab, corrected to the named method on a cluster that is cut from it, and so isn't independent of that hybrid's."], "members": [{"member": "H₂O", "note": "Its own record lists a doubt.", "r²SCAN+rVV10": -1.63, "HSE06-D3(BJ)": -1.47, "rev-vdW-DF2": -1.47, "RPBE": -0.67, "ωB97M-V on a cluster": -1.47}, {"member": "none", "note": "Its own record lists a doubt.", "r²SCAN+rVV10": -0.88, "HSE06-D3(BJ)": -0.84, "rev-vdW-DF2": -0.85, "RPBE": -0.55, "ωB97M-V on a cluster": -0.84}], "agreement": {"margin": 0.03, "all methods but RPBE and ωB97M-V on a cluster": {"on_each_member's_sign": {"agree": 2, "disagree": 0}, "on_each_pair's_order": {"agree": 1, "disagree": 0}}, "all methods": {"on_each_member's_sign": {"agree": 2, "disagree": 0}, "on_each_pair's_order": {"agree": 1, "disagree": 0}}, "HSE06-D3(BJ) against r²SCAN+rVV10": {"on_each_member's_sign": {"agree": 2, "disagree": 0}, "on_each_pair's_order": {"agree": 1, "disagree": 0}, "mean_difference": 0.1, "mean_absolute_difference_as_percent_of_the_mean_size": 8.0, "mean_absolute_difference_in_changes_between_members_as_percent_of_their_mean_size": 16.0}, "rev-vdW-DF2 against r²SCAN+rVV10": {"on_each_member's_sign": {"agree": 2, "disagree": 0}, "on_each_pair's_order": {"agree": 1, "disagree": 0}, "mean_difference": 0.095, "mean_absolute_difference_as_percent_of_the_mean_size": 7.6, "mean_absolute_difference_in_changes_between_members_as_percent_of_their_mean_size": 17.3}, "RPBE against r²SCAN+rVV10": {"on_each_member's_sign": {"agree": 2, "disagree": 0}, "on_each_pair's_order": {"agree": 1, "disagree": 0}, "mean_difference": 0.645, "mean_absolute_difference_as_percent_of_the_mean_size": 51.4, "mean_absolute_difference_in_changes_between_members_as_percent_of_their_mean_size": 84.0}, "ωB97M-V on a cluster against r²SCAN+rVV10": {"on_each_member's_sign": {"agree": 2, "disagree": 0}, "on_each_pair's_order": {"agree": 1, "disagree": 0}, "mean_difference": 0.1, "mean_absolute_difference_as_percent_of_the_mean_size": 8.0, "mean_absolute_difference_in_changes_between_members_as_percent_of_their_mean_size": 16.0}}}, {"quantity": "the reaction energy, in eV", "methods_and_checks": ["Plane-wave PAW DFT on slabs in VASP 6.6.1, with no zero-point terms. A learned potential proposed the structures, r²SCAN+rVV10 converged them, and any other method is a single point on those. Where 17 saddles from the same search were set against experiments, mostly for small molecules on silicon and metals, r²SCAN+rVV10's energy from the gas was off by 0.38 eV on average (70% of their mean size), and too low in 16. Against seven measured activation energies of eliminations from silanes, halodisilanes and germanes in the gas, r²SCAN+rVV10 with zero-point terms was off by 0.18 eV on average (8%), and missed our mark on the changes between like reactions (0.28 eV off, or about 100% of their mean size). On those molecules ωB97M-V (7%) and CCSD(T) (5%) met our marks. The highest step of one atom's removal didn't predict the measured activation energies of eight whole etches of Si and SiO₂, and missed our mark. Three of those, all by halogens or their atoms, had a stage for which no path to a stable product was found, and the other five were off by 0.8 eV on average (about 80%). These checks, and any counts of repeated searches, are from calculations in our DFT code, another code. The quickest 26 of 28 steps that were searched afresh in both codes had the same sort of outcome, though in one a search found only a part of the path. Their r²SCAN+rVV10 barriers and other energies differed by a mean 0.018 eV (under 2%), and by at most 0.05 eV but for two reaction energies (0.13 and 0.28 eV), whose searches probably found different products. The other 2 weren't compared. RPBE has no dispersion term, so can put a state that dispersion binds, as it does a large adsorbed molecule, far too high. The methods' agreement is therefore also counted without it. A value “on a cluster” is a hybrid's on the slab, corrected to the named method on a cluster that is cut from it, and so isn't independent of that hybrid's. A relay comes back unchanged, so it can't change this energy. Any differences here only show which forms of the surface and the product each case's search found."], "members": [{"member": "H₂O", "note": "Its own record lists a doubt.", "r²SCAN+rVV10": 0.33, "HSE06-D3(BJ)": 0.51, "rev-vdW-DF2": 0.17, "RPBE": -0.7, "ωB97M-V on a cluster": 0.51}, {"member": "none", "note": "Its own record lists a doubt.", "r²SCAN+rVV10": 0.34, "HSE06-D3(BJ)": 0.51, "rev-vdW-DF2": 0.17, "RPBE": -0.7, "ωB97M-V on a cluster": 0.52}], "agreement": {"margin": 0.03, "all methods but RPBE and ωB97M-V on a cluster": {"on_each_member's_sign": {"agree": 2, "disagree": 0}, "on_each_pair's_order": {"agree": 0, "disagree": 0, "too_close_to_tell": 1}}, "all methods": {"on_each_member's_sign": {"agree": 0, "disagree": 2}, "on_each_pair's_order": {"agree": 0, "disagree": 0, "too_close_to_tell": 1}}, "HSE06-D3(BJ) against r²SCAN+rVV10": {"on_each_member's_sign": {"agree": 2, "disagree": 0}, "on_each_pair's_order": {"agree": 0, "disagree": 0, "too_close_to_tell": 1}, "mean_difference": 0.175, "mean_absolute_difference_as_percent_of_the_mean_size": 52.2, "mean_absolute_difference_in_changes_between_members_as_percent_of_their_mean_size": null}, "rev-vdW-DF2 against r²SCAN+rVV10": {"on_each_member's_sign": {"agree": 2, "disagree": 0}, "on_each_pair's_order": {"agree": 0, "disagree": 0, "too_close_to_tell": 1}, "mean_difference": -0.165, "mean_absolute_difference_as_percent_of_the_mean_size": 49.3, "mean_absolute_difference_in_changes_between_members_as_percent_of_their_mean_size": null}, "RPBE against r²SCAN+rVV10": {"on_each_member's_sign": {"agree": 0, "disagree": 2}, "on_each_pair's_order": {"agree": 0, "disagree": 0, "too_close_to_tell": 1}, "mean_difference": -1.04, "mean_absolute_difference_as_percent_of_the_mean_size": 309.0, "mean_absolute_difference_in_changes_between_members_as_percent_of_their_mean_size": null}, "ωB97M-V on a cluster against r²SCAN+rVV10": {"on_each_member's_sign": {"agree": 2, "disagree": 0}, "on_each_pair's_order": {"agree": 0, "disagree": 0, "too_close_to_tell": 1}, "mean_difference": 0.18, "mean_absolute_difference_as_percent_of_the_mean_size": 53.7, "mean_absolute_difference_in_changes_between_members_as_percent_of_their_mean_size": null}}}]}